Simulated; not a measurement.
{"formula": "Bi2GaTaO7", "space_group": "Imma", "property": "effective masses", "method": {"name": "r²SCAN without spin–orbit coupling or phonons, as the bare bands' conductivity masses, averaged over each edge's carriers at 300 K", "program": "The DFT code and BoltzTraP2 26.3.1"}, "notes": ["A carrier's mass is the harmonic mean over directions.", "The distance to the next band is the least at one k-point, among the states within 0.1 eV of the edge.", "Spin–orbit coupling on its heavy atoms can change the masses markedly.", "Coordinates of k are in the reciprocal axes of the conventional cell.", "The remaining notes are on the crystal's structure and ground state.", "With spin–orbit coupling a gap in r²SCAN is usually too narrow, so it needn't be nearer the real one than the gap without."], "caution": "Some of these results are doubtful; see the notes after them.", "structure": {"cell": {"a": 7.33, "b": 7.409, "c": 10.426}, "sites": [["Bi", "4a", 0, 0, 0], ["Bi", "4c", 0.25, 0.25, 0.25], ["Ga", "4d", 0.25, 0.25, 0.75], ["Ta", "4b", 0, 0, 0.5], ["O", "4e", 0, 0.25, 0.1273], ["O", "4e", 0, 0.25, 0.428], ["O", "4e", 0, 0.25, 0.8285], ["O", "16j", 0.197, 0.047, 0.6254]], "relaxed_in": "r²SCAN", "starting_structure": "a calculated one from the Materials Project"}, "values": {"electron_mass_mₑ": 0.55, "electron_masses_by_direction_mₑ": {"along c": 0.43, "along a": 0.6, "along b": 0.71}, "electron_density_of_states_mass_mₑ": 0.53, "effective_density_of_conduction_states_at_300_K_per_cm3": 9.7e+18, "conduction_bottom_at": "zone-boundary point k = (0, 0, 1)", "distance_to_the_next_conduction_band_eV": 0.64, "hole_mass_mₑ": 4.5, "hole_masses_by_direction_mₑ": {"along a": 3.9, "along c": 4.2, "along b": 5.5}, "hole_density_of_states_mass_mₑ": 8.3, "effective_density_of_valence_states_at_300_K_per_cm3": 6e+20, "valence_top_at": "zone-boundary point k = (0.5, 0, 0.5)", "distance_to_the_next_valence_band_eV": 0.0}, "ground_state": {"method": "r²SCAN", "program": "dft", "energy_above_hull_meV_per_atom": 91, "magnetic_order": "none"}, "notes_on_the_results": {"notes": ["The remaining notes are on the crystal's structure and ground state.", "Without spin–orbit coupling, a wide gap in r²SCAN of an oxide of Bi is typically within about 10% of the measured edge of absorption."], "on_the_method": {"known_error": "We have no test on bands as narrow as its holes', whose masses depend strongly on the functional, and whose real carriers often hop as small polarons."}}, "run_times": {"this_property": ["r²SCAN single point with band energies, 6 runs (22 atoms, 45 k-points): from 8 s (bands at 29 k-points) to 31 s (bands at 320 k-points) on 16 vCPUs (AMD EPYC), summing to 2.1 min.", "BoltzTraP2, band interpolation and Boltzmann transport (22 atoms, 5 bands, 533 irreducible k-points): 22 s on 4 vCPUs (AMD EPYC).", "Together these used 35 vCPU-minutes."]}}